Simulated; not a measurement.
{"formula": "ZrC", "space_group": "Fm-3m", "property": "the elastic constants, and the bulk, shear and Young's moduli", "method": {"name": "small strains, starting from the crystal as relaxed in rev-vdW-DF2", "program": "VASP 6.6.1", "run_in": "rev-vdW-DF2", "as_run": ["VASP strained the relaxed crystal, in rev-vdW-DF2."], "in_general": "The cell is strained slightly along each independent direction, its atoms are relaxed, and the elastic constants are read from the stresses, in the ground state's own method and magnetic order. The moduli are Hill's means for a dense polycrystal at 0 K. They say how a perfect crystal gives at first, and nothing of when it yields or breaks. Our DFT code, VASP or ABINIT gives the forces and stresses, and our own scripts fit the constants to them. Outside our DFT code they also relax the atoms, and they correct VASP's stress for its cutoff."}, "notes": ["VASP strained the relaxed crystal, in rev-vdW-DF2."], "values": {"bulk_modulus_in_GPa": 229, "shear_modulus_in_GPa": 167, "Young's_modulus_in_GPa": 403}, "structure": {"cell": {"a": 4.695}, "sites": [["Zr", "4a", 0, 0, 0], ["C", "4b", 0.5, 0.5, 0.5]], "relaxed_in": "rev-vdW-DF2", "starting_structure": "a measured one from the Crystallography Open Database"}, "notes_on_the_results": {"notes": ["Elastic constants in GPa (atoms relaxed under strains of about 2%): C₁₁ = 484, C₁₂ = 102, C₄₄ = 153.", "A polycrystal, by Hill's mean: bulk modulus 229 GPa, shear modulus 167 GPa, Young's modulus 403 GPa, Poisson's ratio 0.21."]}, "run_times": {"this_calculation": ["The learned potential PET-OMat, finite-difference Hessian to precondition DFT's relaxation, 2 runs (2 atoms): 1 s each on 4 vCPUs (AMD EPYC).", "VASP, rev-vdW-DF2 relaxation in a fixed cell for the elastic constants, 2 runs (2 atoms, 25×25×25 k-mesh, 1 step): 97 s to 1.7 min each on 16 vCPUs (AMD EPYC).", "Together these used 53 vCPU-minutes."]}}